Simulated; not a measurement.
{"formula": "BiFe2InO6", "space_group": "R3", "property": "magnetic ordering temperature, exchange couplings and magnons", "method": {"name": "r²SCAN linear response, with a classical Monte Carlo", "program": "The DFT code and UppASD 6.0.2", "known_error": "On insulators it came within a fifth of the measured ordering temperature for 10 of 16 in our first test, but within a quarter for only 3 of 11 in a second, where it gave 0.5 to 5 times the measured one."}, "notes": ["The spins are turned slightly, with all the electrons free to relax, and the energy is mapped on E = −Σ J e·e over pairs of unit vectors, so a positive J favours parallel spins.", "The response is on a k-mesh of 196 points, with 112 empty bands and a smearing of 0.05 eV.", "The response leaves out the U with which the crystal was relaxed.", "The Curie–Weiss temperature is much rougher than an ordering temperature, and can have the wrong sign where couplings compete.", "A coupling's neighbours are the number of such pairs that an atom of its first site has, on average.", "With the same couplings, quantum spins S would have mean-field and Curie–Weiss temperatures (S + 1)/S times as large as these classical ones.", "For Cr, Mn, Fe and Ni, r²SCAN's couplings are about 1.1 to 1.7 times too strong (judging by Alaei et al., arXiv:2504.15764). Classical spins order too low, which partly hides that in the temperature.", "An element's sites are numbered as they come in the structure.", "The values leave out spin–orbit coupling.", "The remaining notes are on the crystal's structure and ground state.", "In our tests on oxides, the gap in r²SCAN with a U missed measured ones by 0.5 eV on average, and was about as often too wide as too narrow.", "r²SCAN+U can choose the wrong magnetic order, or give one to a crystal that really has none."], "structure": {"cell": {"a": 5.43, "c": 13.953}, "sites": [["Bi", "3a", 0, 0, 0], ["Fe", "3a", 0, 0, 0.2253], ["Fe", "3a", 0, 0, 0.7244], ["In", "3a", 0, 0, 0.5081], ["O", "9b", 0.0527, 0.7023, 0.7912], ["O", "9b", 0.0933, 0.3506, 0.2917]], "relaxed_in": "r²SCAN+U (U = 2.5 eV on Fe)", "starting_structure": "a calculated one from the Alexandria database"}, "values": {"curie_temperature_K": 611, "mean_field_temperature_K": 842, "curie_weiss_temperature_K": -833, "model_keeps_the_order": true, "magnon_bandwidth_meV": 94, "mean_spins_with_what_they_induce_μB": {"Fe1": 4.72, "Fe2": 4.73}, "chief_couplings": [{"pair": "Fe1–Fe2", "distance_Å": 3.9, "neighbours": 3, "spins": "opposed", "J_meV": -44.5}, {"pair": "Fe1–Fe2", "distance_Å": 3.91, "neighbours": 3, "spins": "opposed", "J_meV": -27.0}, {"pair": "Fe1–Fe1", "distance_Å": 5.43, "neighbours": 6, "spins": "parallel", "J_meV": -1.0}]}, "ground_state": {"method": "r²SCAN+U", "program": "dft", "energy_above_hull_meV_per_atom": 52, "magnetic_order": "ferrimagnetic"}, "notes_on_the_results": {"notes": ["In this calculation it is an insulator.", "All of one atom's couplings add up to: Fe1 +215, Fe2 +220 meV. In such a sum each counts as positive where it favours this order. The model fades them out between 7 and 14 Å, and each sum is of the faded ones, though the chief couplings are given whole. In the model, parallel spins lie 216 meV per spin above this order, with the structure held.", "In the model this order is stable against every small turn, so no spiral, canting or other order lies lower.", "The magnons are from linear spin-wave theory without anisotropy, and long waves travel at 33 km/s."]}, "run_times": {"this_property": ["r²SCAN single point (10 atoms, 5×5×5 k-mesh, spin-polarised, light settings): 9 s on 4 vCPUs (AMD EPYC).", "r²SCAN single point with exchange couplings (10 atoms, 196 k-points, spin-polarised): 90 s on 16 vCPUs (AMD EPYC).", "UppASD, classical Heisenberg Monte Carlo temperature scan with the model's ground state and spin waves (2 spins and 190 couplings per cell, supercells of some thousands of spins): 22 s on 16 vCPUs (AMD EPYC).", "Together these used 30 vCPU-minutes."]}}